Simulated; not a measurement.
{"formula": "HfO2", "space_group": "Pbcn", "property": "large polarons", "method": {"name": "r²SCAN, by Fröhlich's model and Feynman's solution of it, from the band masses, the Born charges and the vibrations at Γ", "program": "dft", "known_error": "In our tests on six simple semiconductors and halides, the electrons' coupling lay within 20% of the value that follows from measurements in five (listed by Devreese, arXiv:cond-mat/0004497) and was half of it in CuCl (whose measured phonon we took from memory), and holes, edges of d or f bands and compounds of Pb, Bi or Po weren't tested."}, "notes": ["Spin–orbit coupling is left out. Where an edge is made of the levels of Hf, other than s levels, it can change that carrier's mass severalfold, and the other values change with the mass.", "Masses are in electron masses, at the polar phonons' energy from each band edge, and α is the Fröhlich coupling. The model leaves out short-range forces, which can trap a carrier whatever its α.", "Here k is in the reciprocal vectors of the cell that is given.", "The remaining notes are on the crystal's structure and ground state.", "The gap in r²SCAN is typically 20 to 30% too narrow, by our tests."], "structure": {"cell": {"a": 4.904, "b": 5.741, "c": 5.223}, "sites": [["Hf", "4c", 0, 0.1779, 0.25], ["O", "8d", 0.2253, 0.1072, 0.5778]], "relaxed_in": "r²SCAN", "starting_structure": "a calculated one from the Alexandria database"}, "values": {"electron_frohlich_coupling": 2.51, "electron_polaron_binding_meV": 208, "electron_polaron_mass_m_e": 2.0, "hole_frohlich_coupling": null, "hole_polaron_binding_meV": null, "hole_polaron_mass_m_e": null, "mean_longitudinal_polar_phonon_meV": 80}, "ground_state": {"method": "r²SCAN", "program": "dft", "energy_above_hull_meV_per_atom": 27, "magnetic_order": "none"}, "notes_on_the_results": {"notes": ["ε∞ is 4.38 and ε₀ is 21.6, and 1/ε∞ − 1/ε₀, as a mean over directions, is 0.182. The longitudinal polar modes that screen most lie between 48 and 92 meV.", "Electrons, at a point near k = (0.01, 0.01, 0.4): the conductivity mass is 1.2, and α uses ⟨√m⟩² = 1.1. Summed over the polar modes, α is 2.51, and with a mean phonon of 80 meV the length √(ħ/2mω) is 6.6 Å. The polaron is bound by 208 meV, and its mass is 2.0.", "Holes, at Γ: the conductivity mass is 3.6, and α uses ⟨√m⟩² = 3.9, over 2 bands. Summed over the polar modes, α is 4.73, and with a mean phonon of 80 meV the length √(ħ/2mω) is 3.5 Å. The polaron is bound by 404 meV, and its mass is 16. With the band's anisotropy, the coupling adds to the polaron's mass, to first order, as α = 5.89 would in a round band. The bands' mixing, which is left out, would make the polaron heavier. By direction and band, the masses run from about 0.53 to 39 or more, so one mass stands for them only roughly. The polaron's mass is unsure, since at so strong a coupling it rises steeply with any error in α, and the carrier may trap itself. Many carriers would lie further from the edge than the band was followed, so the conductivity mass and the polaron's mass are rough. None of these numbers for the holes counts as a value, since in r²SCAN another valley at a point near k = (0, 0, 0.33), or a flat stretch of the band, lies within 0.05 eV of their edge, and the model leaves that out.", "Each band within 0.12 eV of an edge is calculated out to 0.4 Å⁻¹ from it, and interpolated smoothly between the calculated directions. The conductivity mass is from the carriers' mean squared speed in those bands, by Boltzmann's weights. Their kT is set to two fifths of the phonons' energy, so that a parabolic band's current would be carried at that energy.", "For the coupling and the range of masses, a band is taken as a parabola in each direction, which understates α and the polaron's mass where it flattens further out. Where it doesn't reach the phonons' energy, the parabola is fitted where it comes nearest to that, and is rough. In the coupling, a split-off band counts by its Boltzmann factor at 300 K, or is left out if it's over 0.04 eV away and flat in some direction. A polaron's mass is the conductivity mass times the factor that Feynman's whole solution gives for the ellipsoid that best fits its band.", "The remaining notes are on the crystal's structure and ground state.", "The crystal lies 27 meV per atom above another structure of this formula, a measured one (COD 1528988) in space group P2_1/c."]}, "run_times": {"this_property": ["r²SCAN DFPT Γ-point phonons, permittivity and Born charges with their ground state (12 atoms, 72 k-points, further k-points of its own for the field's response): 20 s on 16 vCPUs (Intel Xeon).", "r²SCAN single point with band energies (12 atoms, 72 k-points, bands at 393 k-points): 14 s on 16 vCPUs (Intel Xeon).", "r²SCAN single point with band energies, 4 runs (12 atoms, 72 k-points): from 4 s (bands at 1 k-point) to 8 s (bands at 56 k-points) on 4 vCPUs (AMD EPYC), summing to 23 s.", "r²SCAN single point with band energies (12 atoms, 72 k-points, bands at 17 k-points): 9 s on 4 vCPUs (Intel Xeon).", "Together these used 11 vCPU-minutes."]}}